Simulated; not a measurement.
{"formula": "IrAgZn4", "space_group": "C2/m", "property": "relaxed structure and formation energy", "method": {"name": "r²SCAN", "program": "dft", "known_error": "On alloys and other crystals with few anions or none in our tests, it missed measured formation enthalpies by 0.05 eV per atom and volumes by 1.5% on average. Its competing phases and elements may have used any of our builds. Put on one zero, their energies agreed within 0.13 meV per atom in nine of ten, but about one magnetic run in fifty ended in another state."}, "notes": ["A learned potential took the relaxation's first steps, and DFT finished it. No distortion of lower symmetry was looked for, except any that an order of spins or orbitals brings, so the crystal may be unstable against one.", "The values with spin–orbit coupling rest on a further run, with no atom moved. All the others leave it out.", "The hull is built from a list of measured and predicted phases of these elements, in the same method. Most of those were relaxed by a learned potential and then loosely by DFT, which in a few left the potential's cell as it was.", "In our tests the cohesive energies of 22 transition metals missed by 0.4 eV per atom on average, and a compound carries its elements' errors in proportion.", "The states at the Fermi level are averaged over about 0.1 eV.", "A label such as Zn1 counts that element's sites, in the structure's order.", "The formation energy is relative to fcc Ir, fcc Ag and hcp Zn.", "Our list of phases has no other structure of this formula, so none was compared."], "values": {"formation_energy_eV_per_atom": -0.126, "energy_above_hull_meV_per_atom": 83, "cohesive_energy_eV_per_atom": 2.77, "band_gap_eV": 0.0, "states_at_fermi_level_per_eV_per_atom": 0.29, "unenhanced_sommerfeld_coefficient_mJ_per_K2_per_mol_of_atoms": 0.68, "density_g_per_cm3": 10.82, "volume_Å3_per_atom": 14.37, "magnetic_order": "none", "formation_energy_with_spin_orbit_eV_per_atom": -0.12, "band_gap_with_spin_orbit_eV": 0.0, "states_at_fermi_level_with_spin_orbit_per_eV_per_atom": 0.3, "dimensions_of_bonding": 3, "is_polar": false, "nearest_neighbours_Å": {"Zn–Zn": 2.58, "Ir–Zn": 2.61, "Ag–Zn": 2.73}, "neighbours": {"Ir": "10 Zn (4 at 2.61, 4 at 2.62 and 2 at 2.84 Å) and 2 Ir at 2.91 Å [cuboctahedron]", "Ag": "10 Zn (4 at 2.73, 4 at 2.75 and 2 at 2.82 Å) and 2 Ag at 2.91 Å [cuboctahedron]", "Zn1": "2 Ir at 2.62 Å, 7 Zn at 2.67 to 2.91 Å and 3 Ag (2 at 2.75 and 1 at 2.82 Å)", "Zn2": "7 Zn at 2.58 to 2.91 Å, 3 Ir (2 at 2.61 and 1 at 2.84 Å) and 2 Ag at 2.73 Å"}, "shortest_distances_of_other_pairs_Å": {"Ir–Ag": 3.49}, "lowest_mixture_of_other_formulas": [{"formula": "IrZn4", "space_group": "C2/c", "share_of_atoms": 0.833, "formation_energy_eV_per_atom": -0.25, "structure_is_by_analogy": true}, {"formula": "Ag", "share_of_atoms": 0.167}], "energy_above_that_mixture_meV_per_atom": 83}, "structure": {"cell": {"a": 9.164, "b": 2.912, "c": 6.987, "beta": 112.37}, "sites": [["Ir", "2a", 0, 0, 0], ["Ag", "2c", 0, 0, 0.5], ["Zn", "4i", 0.332, 0, 0.6803], ["Zn", "4i", 0.335, 0, 0.1548]], "relaxed_in": "r²SCAN", "before_relaxation": {"source": "a calculated one from the Alexandria database", "space_group": "C2/m", "cell": {"a": 9.252, "b": 2.921, "c": 7.213, "beta": 112.88}, "sites": [["Ir", "2a", 0, 0, 0], ["Ag", "2c", 0, 0, 0.5], ["Zn", "4i", 0.3332, 0, 0.6807], ["Zn", "4i", 0.3356, 0, 0.1549]]}}, "notes_on_the_results": {"notes": ["No lower state came from starting with parallel or opposed spins."]}, "run_times": {"relaxation_and_ground_state": ["The learned potential PET-MAD, first guess at the structure, which DFT may not use (6 atoms): 15 s on 4 vCPUs (AMD EPYC).", "r²SCAN single point, 9 runs (6 atoms): from 7 s (120 k-points, spin-polarised) to 20 s (972 k-points) on 4 vCPUs (AMD EPYC), summing to 1.7 min.", "r²SCAN single point, 4 runs (12 atoms, spin-polarised, light settings): from 8 s (256 k-points) to 25 s (200 k-points) on 16 vCPUs (AMD EPYC), summing to 68 s.", "r²SCAN relaxation (6 atoms, 432 k-points, 6 steps): 9 s on 16 vCPUs (AMD EPYC).", "r²SCAN single point with band energies (6 atoms, 588 k-points, bands at 614 k-points): 11 s on 16 vCPUs (AMD EPYC).", "r²SCAN single point with density of states (6 atoms, 240 k-points, 1,920-point k-mesh for the density of states): 12 s on 16 vCPUs (Intel Xeon).", "r²SCAN+SOC single point with density of states (6 atoms, 240 k-points, 1,920-point k-mesh for the density of states): 19 s on 16 vCPUs (AMD EPYC).", "Together these used 39 vCPU-minutes."]}}